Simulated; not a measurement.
{"material": "amorphous SiO₂/largely crystalline HfO₂ with an oxide layer of 50% Hg and 50% Yb", "family": "dipole layers between amorphous silica and largely crystalline hafnia", "design": {"dopant": "Yb", "codopant": "Hg", "share": 50}, "added_cations_1e14_per_cm2": {"Hg": 3.63, "Yb": 3.63}, "method": "Learned potentials made this structure. NEP89 quenched the two films, and PET-MAD relaxed them, and then, with every mass set to 25 u, melted the middle of the stack at 5000 K, held it at 3200 K for 4.5 ps, cooled it to 1400 K in 9 ps and then to 100 K, and relaxed it. r²SCAN in VASP at 420 eV (PAW, Γ point, dipole correction) then relaxed it for up to 12 steps, towards 0.12 eV/Å. Atoms tagged 0 stayed where the potentials put them, and those tagged 2 moved as one body. A threshold shift is the vacuum step of a blank, which is the same stack with a layer of HfO₂, less this stack's. The learned potential is poor for open 4f shells, so it melted Lu in place of Yb, and only the DFT relaxation tells the two apart. There Yb is trivalent, with its 4f electrons held in the core, so their levels are left out of the gap. Our DFT code has no PAW file of Eu, Gd or Yb with 4f in the core, so VASP calculated these cells. The undoped ones are our DFT code's.", "check_against_measurements": {"summary": "This method missed its check against measured shifts twice. At first, against the stack with no layer, only three of La, Al, Y, Mg and Sc had the right sign, where four were asked. The blank was brought in after that, and Ti, Ta, Sr and three lanthanides were tried, the last with Y standing in for them in the melt. Differences between layers were then 0.32 V off (root mean square), where 0.25 was allowed and predicting no change gives 0.44. Against the blank, ten of the 11 shifts were too negative, and two of the three measured as positive weren't reproduced. The most negative shift was about twice the largest reported for it, and for the four new elements with negative measured shifts, differences were no better than predicting none. So the check supports a large change's direction, and not its size. Most measured doses are unknown, and two values are inferred from abstracts. The other elements, and the gap, thickness and energy, are unchecked.", "properties": {"threshold shift": {"bar": "missed, with differences between layers 0.32 V off, where 0.25 was allowed and predicting no change gives 0.44, and two of three measured positive shifts not reproduced", "least_change_taken_as_resolved": "0.75 V"}}}, "limits": "There is no silicon channel, gate metal or fixed charge, and the layer was put at the interface by hand. The potentials have no explicit long-range electrostatics. PET-MAD's energies favour large dipoles more than r²SCAN's do, so it probably exaggerates differences between layers. The slab's free faces can set its gap. The melt's height is fixed by an assumed volume for each oxide, which the added thickness mostly repeats.", "zero_of_the_shifts": "The blank only adds HfO₂ to HfO₂, which should shift nothing, yet its vacuum step lies 0.26 ± 0.05 V from that of the stack with no layer, for an unknown cause. So the zero of these shifts is unsure by about that much, and those from the blank were mostly more negative than the measured ones.", "failed": "Only 69 of the 128 cells gave a value, which is too few for a fair mean. Left out: 45 because the gap was under 0.2 eV; 14 because an atom of the melt reached an outer face.", "run_times": ["melt and quench of 2 cells with the learned potential PET-MAD, 64 runs (162 atoms): 2,066 to 5,110 s each on 4 vCPUs (AMD EPYC, Intel Xeon).", "r²SCAN relaxation in VASP, 114 runs (162 atoms): 1,235 to 19,064 s each on 16 vCPUs (AMD EPYC, Intel Xeon).", "HSE06 single point in VASP, 3 runs (162 atoms): 1,603 to 1,974 s each on 16 vCPUs (AMD EPYC)."]}